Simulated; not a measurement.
{"formula": "C15H20Cl2NRh", "space_group": "P2_1/m", "property": "orbital make-up of the electronic states", "method": {"name": "r²SCAN+rVV10, with Löwdin's projections of the states", "program": "our DFT code", "known_error": "In our tests on 61 crystals, our DFT code and VASP agreed within 0.05 eV on a centre and 1 point on a share nine times in ten, but another choice of orbitals often changes a share by 10 to 60% of itself, and typically moves a centre by 0.1 eV, or by 0.3 for an early metal's d and 0.7 for a metal's p."}, "notes": ["Our DFT code projects the states on free atoms' orbitals, made orthogonal by Löwdin's method, and our own script averages over energy, so counts and shares are approximate.", "A shell's centre is the mean energy of the middle 80% of its filled states, over all its element's atoms, and its marks are the means around their 10% and 90% points. Its count includes its share of the bonds, so a formally empty shell has one too.", "Energies are from the valence-band top, and states are counted down to −12 eV. A shell may have gaps between its marks, so its centre is a mean and needn't be a level. Weight in a distant band can pull a mark far out, and the centre too.", "The shares of the highest filled and the lowest empty state are means over any states that are degenerate with them. Those within 0.3 eV can differ, since a flatter band nearby can outweigh that state.", "The rest of the states lies in shells that aren't named, such as most elements' outer s, or in no orbital, as between the atoms. Most metals' empty p shells aren't projected on, so their neighbours' counts and shares take in part of that weight.", "The remaining notes are on the crystal's structure and ground state.", "In a crystal of molecules, the gap in r²SCAN+rVV10 was typically 35 to 45% narrower than by G₀W₀ in our tests."], "caution": "Some of these results are doubtful; see the notes after them.", "structure": {"cell": {"a": 7.07, "b": 12.916, "c": 8.385, "beta": 107.42}, "sites": [["N", "2e", 0.0048, 0.25, 0.0902], ["H", "2e", 0.1512, 0.25, 0.5728], ["H", "2e", 0.378, 0.25, 0.0213], ["H", "4f", 0.0075, 0.0901, 0.1013], ["H", "4f", 0.1008, 0.0834, 0.4113], ["H", "4f", 0.2584, 0.6591, 0.5709], ["H", "4f", 0.3288, 0.5498, 0.476], ["H", "4f", 0.3223, 0.5017, 0.2204], ["H", "4f", 0.3589, 0.5407, 0.0314], ["H", "4f", 0.3996, 0.6812, 0.8857], ["H", "4f", 0.4331, 0.0223, 0.7913], ["H", "4f", 0.5121, 0.6285, 0.6126], ["Rh", "2e", 0.858, 0.25, 0.8308], ["C", "2e", 0.1147, 0.25, 0.4376], ["C", "2e", 0.5384, 0.25, 0.0421], ["C", "2e", 0.5732, 0.25, 0.8763], ["C", "4f", 0.0323, 0.1604, 0.1753], ["C", "4f", 0.0868, 0.1576, 0.3484], ["C", "4f", 0.3686, 0.6292, 0.5155], ["C", "4f", 0.3832, 0.695, 0.3747], ["C", "4f", 0.4056, 0.6597, 0.217], ["C", "4f", 0.4137, 0.5501, 0.1666], ["Cl", "4f", 0.0816, 0.1144, 0.7989]], "relaxed_in": "r²SCAN+rVV10", "starting_structure": "a measured one from the Crystallography Open Database"}, "values": {"filled_shells": {"N 2p": {"electrons_per_atom": 3.5, "centre_eV": -5.61, "lower_mark_eV": -10.7, "upper_mark_eV": -2.2}, "H 1s": {"electrons_per_atom": 0.7, "centre_eV": -5.66, "lower_mark_eV": -10.0, "upper_mark_eV": -3.4}, "Rh 4d": {"electrons_per_atom": 7.7, "centre_eV": -1.86, "lower_mark_eV": -5.1, "upper_mark_eV": -0.1}, "C 2p": {"electrons_per_atom": 2.9, "centre_eV": -5.42, "lower_mark_eV": -9.3, "upper_mark_eV": -2.3}, "Cl 3p": {"electrons_per_atom": 5.6, "centre_eV": -1.67, "lower_mark_eV": -3.1, "upper_mark_eV": -0.3}}, "shares_within_0.3_eV_of_the_valence_band_top_percent": {"Rh 4d": 49, "Cl 3p": 33, "C 2p": 11, "H 1s": 2, "N 2p": 2, "the rest": 2}, "shares_within_0.3_eV_of_the_conduction_band_bottom_percent": {"C 2p": 40, "Rh 4d": 35, "Cl 3p": 9, "N 2p": 6, "H 1s": 4, "the rest": 5}, "shares_of_the_highest_filled_state_percent": {"Rh 4d": 50, "Cl 3p": 30, "C 2p": 12, "N 2p": 3, "H 1s": 2, "the rest": 2}, "shares_of_the_lowest_empty_state_percent": {"C 2p": 47, "Rh 4d": 26, "N 2p": 14, "H 1s": 4, "Cl 3p": 3, "the rest": 6}}, "ground_state": {"method": "r²SCAN+rVV10", "program": "our DFT code", "energy_above_hull_meV_per_atom": 113, "magnetic_order": "none"}, "notes_on_the_results": {"notes": ["What a shell has below the lowest energy that is counted, as in the 2s bands of N, O and F, is left out, so its count can be short. That limit may run through a band here, so the marks and centres of N 2p may depend on it."]}, "run_times": {"this_property": ["Our DFT code, r²SCAN+rVV10 single point with density of states (78 atoms, 36 k-points, 315-point k-mesh for the density of states): 3.3 min on 16 vCPUs (Intel Xeon)."]}}